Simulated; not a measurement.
{"formula": "Na3AlP2", "space_group": "Ibam", "property": "electric field gradients and quadrupole couplings", "method": {"name": "r²SCAN", "program": "dft", "known_error": "In our tests on 74 crystals, 83 quadrupole couplings of various elements lay typically 10% from the measured ones, and within 25% four times in five, though small ones can be far off."}, "notes": ["The gradients are for atoms at rest. Vzz is the tensor's principal value of largest size. A coupling is the size of eQVzz/h, for the isotope's tabulated quadrupole moment Q (Stone, IAEA, INDC(NDS)-0833, 2021). A site's number counts its element's sites in the structure's order.", "The remaining notes are on the crystal's structure and ground state.", "The gap in r²SCAN is typically 20 to 30% too narrow, by our tests."], "structure": {"cell": {"a": 6.758, "b": 13.198, "c": 6.003}, "sites": [["Na", "4a", 0, 0, 0.25], ["Na", "8j", 0.1881, 0.3091, 0], ["Al", "4b", 0.5, 0, 0.25], ["P", "8j", 0.1975, 0.6013, 0]], "relaxed_in": "r²SCAN", "starting_structure": "a measured one from the Crystallography Open Database"}, "values": {"sites": {"Na1": {"Vzz_1e21_V_per_m2": -1.1, "asymmetry": 0.43, "isotope": "23Na", "quadrupole_coupling_size_MHz": 2.76, "highest_NQR_line_MHz": 1.42}, "Na2": {"Vzz_1e21_V_per_m2": -1.48, "asymmetry": 0.41, "isotope": "23Na", "quadrupole_coupling_size_MHz": 3.72, "highest_NQR_line_MHz": 1.91}, "Al": {"Vzz_1e21_V_per_m2": -0.114, "asymmetry": 0.07, "Vzz_axis": "along b", "isotope": "27Al", "quadrupole_coupling_size_MHz": 0.405, "highest_NQR_line_MHz": 0.121}, "P": {"Vzz_1e21_V_per_m2": -2.9, "asymmetry": 0.12}}}, "ground_state": {"method": "r²SCAN", "program": "dft", "energy_above_hull_meV_per_atom": 0, "magnetic_order": "none"}, "notes_on_the_results": {"notes": ["By Löwdin's projections, Al's p orbital along the axis of Vzz holds 0.68 electrons, and the two across it 0.63 each on average. These counts move charge from anions to cations, so they compare only between sites with like neighbours, and to about 0.03 electron. In our tests an imbalance of under 0.2 electron followed the gradient poorly."]}, "run_times": {"this_property": ["r²SCAN single point with electric field gradients (12 atoms, 147 k-points): 6 s on 4 vCPUs (AMD EPYC).", "r²SCAN single point (12 atoms, 147 k-points): 9 s on 4 vCPUs (AMD EPYC).", "Together these used 60 vCPU-seconds."]}}